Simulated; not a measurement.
{"formula": "Rb2Na2HgAs2", "space_group": "R-3m", "property": "Bader charges", "method": {"name": "r²SCAN+rVV10, with Bader's analysis of the density", "program": "our DFT code", "known_error": "In our tests on over 100 crystals, our DFT code's and VASP's mean charges of an element differed by 0.01 e in the median, and by about 0.3 e at most, in perchlorates, where our DFT code's match a calculation with all the electrons."}, "notes": ["A Bader charge is not an oxidation state: in a salt it's usually smaller, and in an alloy it also counts how the atoms share the space.", "Our own script averages the atoms' charges, and gives any maximum of the density on a bond between two like atoms of a non-metal or metalloid to those atoms.", "The values leave out spin–orbit coupling.", "The remaining notes are on the crystal's structure and ground state.", "Without spin–orbit coupling, a narrow gap in r²SCAN+rVV10 of a compound of Sb, Te, Hg or Tl can be too wide as well as too narrow."], "structure": {"cell": {"a": 5.351, "c": 29.532}, "sites": [["Rb", "6c", 0, 0, 0.2039], ["Na", "6c", 0, 0, 0.3892], ["Hg", "3a", 0, 0, 0], ["As", "6c", 0, 0, 0.0835]], "relaxed_in": "r²SCAN+rVV10", "starting_structure": "a calculated one from the Open Quantum Materials Database"}, "values": {"mean_charges_e": {"Rb": 0.71, "Na": 0.81, "Hg": -0.38, "As": -1.34}, "mean_basin_volumes_Å3": {"Rb": 31.4, "Na": 13.0, "Hg": 48.7, "As": 51.4}}, "ground_state": {"method": "r²SCAN+rVV10", "program": "our DFT code", "energy_above_hull_meV_per_atom": 49, "magnetic_order": "none"}, "run_times": {"this_property": ["Our DFT code, r²SCAN+rVV10 single point with Bader charges (7 atoms, 196 k-points): 21 s on 4 vCPUs (Intel Xeon)."]}}